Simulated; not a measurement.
{"material": "amorphous SiO₂/largely crystalline HfO₂ with an oxide layer of 75% Ta and 25% In", "family": "dipole layers between amorphous silica and largely crystalline hafnia", "design": {"dopant": "In", "codopant": "Ta", "share": 75}, "added_cations_1e14_per_cm2": {"In": 1.81, "Ta": 5.44}, "method": "Learned potentials made this structure. NEP89 quenched the two films, and PET-MAD relaxed them, and then, with every mass set to 25 u, melted the middle of the stack at 5000 K, held it at 3200 K for 4.5 ps, cooled it to 1400 K in 9 ps and then to 100 K, and relaxed it. r²SCAN at 500 eV (PAW, Γ point, dipole correction) then relaxed it for up to 12 steps, towards 0.12 eV/Å. Atoms tagged 0 stayed where the potentials put them, and those tagged 2 moved as one body. The undoped stacks' and crystalline oxides' values were calculated beforehand in the DFT code, with the same PAW files. A threshold shift is the vacuum step of a blank, which is the same stack with a layer of HfO₂, less this stack's.", "check_against_measurements": "This method missed its check: for six elements, differences between mean shifts were 0.32 V off, where 0.25 was allowed and predicting no change gives 0.44. That supports a large change's direction, and not its size. The other quantities are unchecked. No measured shift was compared for In.", "limits": "There is no silicon channel, gate metal or fixed charge, and the layer was put at the interface by hand. The potentials have no explicit long-range electrostatics. PET-MAD's energies favour large dipoles more than r²SCAN's do, so it probably exaggerates differences between layers. The slab's free faces can set its gap. The melt's height is fixed by an assumed volume for each oxide, which the added thickness mostly repeats.", "note": "This is one small glass. Its step scatters from glass to glass by 0.6 to 1.2 V, depending on the layer, so only the mean of many is a prediction. A state's shares are as the DFT code divides it among the atoms, and another division would give other shares.", "zero_of_the_shifts": "The blank only adds HfO₂ to HfO₂, which should shift nothing, yet its vacuum step lies 0.26 ± 0.05 V from that of the stack with no layer, for an unknown cause. So the zero of these shifts is unsure by about that much, and those from the blank were mostly more negative than the measured ones. This layer's mean shift is negative from the blank and positive from the stack with no layer, so the calculation doesn't show which way it moves a threshold.", "threshold_shift_of_all_cells_V": {"mean": -0.148, "standard_error": 0.063, "cells": 125, "mean_from_the_stack_with_no_layer": 0.108}, "r2SCAN": {"vacuum_step_hafnia_less_silica_eV": -2.11, "slab_gap_eV": 3.923, "highest_filled_state_shares": {"O": 0.95, "Si": 0.0, "Hf": 0.04, "Ta": 0.01, "In": 0.0}, "lowest_empty_state_shares": {"O": 0.36, "Si": 0.0, "Hf": 0.17, "Ta": 0.46, "In": 0.01}, "threshold_shift_V": 0.586, "largest_force_left_eV_per_angstrom": 0.106, "dopants": {"In": {"effective_coordination_number": 3.63, "oxygen_bond_angstrom": 2.041, "share_of_its_oxygens_on_Si": 0.5, "share_of_its_oxygens_on_Hf": 0.38}, "Ta": {"effective_coordination_number": 4.81, "oxygen_bond_angstrom": 1.92, "share_of_its_oxygens_on_Si": 0.16, "share_of_its_oxygens_on_Hf": 0.6}}, "Si_O_Si_bridges": 44, "oxygens_on_one_Si": 8, "O_O_bonds": 0}, "structure_from_the_learned_potentials": {"cell_angstrom": [10.5, 10.5, 30.0], "elements": "O Si Si O O O Si O O O O Si O Si Si O Si Si O O O Si Si O O O O O O O O O Si O O O Si Si O O O Si O O O O Si O Si O Si O O O O Si O O Si Si O O Si Si O O Si O Si O O O Hf O O Hf O O Hf O O O Hf Hf Hf O O Hf O O Hf O O Hf O O O Hf O O O O O O Hf Hf O O O O O O O O O O O Hf Hf O O O O O O Hf Hf O O Hf O O Hf Hf Hf O O O O Hf O Hf Hf Hf Ta O O O O Ta Ta O O O O O O O In In Ta O O Ta O O O Ta O O", "tags": "11011110011110101111101110110111100101000000001100000110011111001001000012212211222112212211122211111112211121121222122111212212221122222111122111111111111111111111111111", "positions_angstrom": [[1.304, 2.271, 9.614], [1.885, 8.189, 9.518], [0.545, 3.571, 9.001], [8.674, 1.136, 14.482], [10.386, 4.414, 10.171], [7.979, 2.747, 12.327], [2.082, 3.123, 12.802], [4.433, 6.752, 5.414], [5.133, 9.379, 5.91], [7.351, 10.033, 10.01], [4.851, 5.502, 9.652], [9.663, 5.631, 10.928], [4.528, 3.721, 15.073], [8.955, 9.348, 7.05], [4.565, 1.279, 12.106], [5.259, 4.156, 5.47], [0.624, 7.858, 12.047], [5.561, 2.436, 14.823], [10.262, 8.293, 13.327], [5.306, 1.249, 10.641], [8.48, 5.222, 11.936], [8.358, 6.497, 8.304], [2.724, 9.63, 11.657], [5.445, 1.686, 13.384], [2.494, 4.674, 12.637], [4.256, 7.725, 7.851], [8.998, 6.582, 9.786], [0.327, 6.287, 11.832], [6.817, 6.023, 8.228], [3.321, 2.304, 12.109], [3.618, 0.767, 17.927], [5.667, 1.555, 19.389], [6.246, 0.661, 9.447], [9.848, 2.943, 8.026], [9.446, 10.3, 8.264], [2.167, 8.319, 12.497], [4.066, 5.213, 5.848], [0.695, 1.486, 10.923], [5.896, 3.523, 7.88], [5.955, 1.586, 5.955], [10.474, 4.151, 5.737], [6.244, 3.152, 6.334], [1.408, 8.662, 8.087], [2.59, 8.597, 5.847], [10.284, 9.016, 6.125], [8.441, 7.936, 7.624], [7.316, 4.112, 11.686], [9.696, 0.972, 10.584], [6.064, 0.06, 6.568], [7.864, 3.404, 6.148], [1.165, 8.214, 6.554], [2.559, 4.74, 5.4], [1.379, 4.453, 7.903], [7.524, 1.62, 8.985], [1.56, 0.245, 11.48], [1.242, 4.994, 6.352], [0.971, 6.608, 6.383], [2.492, 6.672, 9.436], [8.358, 2.657, 13.899], [8.627, 0.49, 9.48], [4.01, 10.267, 12.362], [7.089, 4.098, 10.076], [9.262, 3.897, 6.812], [3.867, 6.323, 8.641], [3.066, 9.111, 10.155], [5.434, 0.229, 8.068], [4.122, 8.143, 6.253], [0.582, 8.379, 10.495], [6.134, 4.733, 8.941], [9.126, 5.378, 7.454], [7.634, 10.082, 6.411], [3.843, 5.244, 7.447], [7.588, 2.164, 19.283], [5.546, 7.668, 22.783], [5.545, 10.392, 22.59], [0.337, 1.893, 19.001], [9.045, 7.668, 22.782], [7.297, 5.182, 24.544], [7.291, 7.711, 19.137], [4.534, 6.301, 16.398], [9.048, 10.391, 22.59], [0.295, 2.741, 24.594], [9.045, 3.889, 24.171], [8.913, 5.027, 20.412], [3.793, 2.276, 19.288], [3.794, 5.183, 24.545], [9.044, 2.418, 22.782], [0.38, 8.835, 17.727], [3.795, 7.991, 24.597], [7.295, 2.74, 24.6], [9.111, 9.926, 20.567], [0.368, 1.039, 20.911], [9.08, 0.755, 18.992], [9.047, 9.138, 24.173], [0.296, 7.99, 24.596], [0.296, 10.433, 24.547], [0.307, 5.682, 20.723], [2.187, 4.94, 20.437], [1.352, 5.489, 15.207], [3.943, 8.615, 17.573], [7.326, 6.35, 20.929], [7.188, 9.027, 20.705], [0.263, 8.952, 21.142], [0.294, 5.183, 24.545], [2.046, 3.888, 24.171], [3.668, 4.551, 16.842], [3.657, 6.361, 20.933], [3.985, 3.816, 20.72], [7.295, 10.431, 24.547], [3.932, 8.968, 20.318], [1.138, 0.012, 18.711], [9.047, 5.142, 22.587], [6.148, 9.701, 18.468], [2.046, 10.391, 22.59], [5.546, 5.142, 22.588], [5.546, 2.417, 22.784], [7.066, 3.876, 20.276], [5.546, 3.889, 24.171], [7.295, 6.553, 23.071], [1.981, 3.54, 16.979], [7.437, 1.009, 20.981], [1.847, 3.08, 19.615], [2.046, 2.417, 22.782], [9.42, 3.294, 19.507], [3.796, 2.741, 24.597], [3.795, 1.302, 23.073], [5.495, 5.114, 20.473], [7.296, 7.99, 24.598], [2.045, 5.142, 22.588], [2.046, 9.138, 24.172], [2.819, 5.721, 18.581], [5.43, 6.68, 19.14], [0.295, 6.552, 23.07], [5.546, 9.139, 24.173], [0.294, 1.302, 23.072], [2.045, 7.669, 22.78], [3.795, 10.432, 24.548], [5.313, 1.283, 15.945], [10.46, 2.0, 16.838], [1.875, 9.827, 20.542], [5.547, 9.119, 15.586], [7.295, 1.303, 23.073], [3.795, 6.553, 23.07], [5.58, 10.332, 20.483], [8.549, 6.067, 16.693], [9.581, 4.522, 16.647], [0.718, 2.616, 12.078], [8.347, 5.889, 18.645], [4.758, 3.748, 18.2], [4.965, 10.236, 17.08], [8.937, 1.029, 16.347], [9.169, 8.478, 19.054], [7.057, 3.081, 14.81], [9.946, 7.236, 16.54], [1.796, 2.822, 14.376], [7.1, 7.486, 17.131], [9.667, 3.485, 14.327], [7.548, 1.84, 17.284], [4.339, 5.137, 13.213], [0.825, 7.482, 14.866], [0.65, 3.798, 15.59], [1.756, 8.091, 19.199], [3.678, 0.948, 20.891], [5.824, 7.241, 15.477], [5.93, 4.371, 12.37], [9.389, 9.811, 16.661], [1.586, 8.721, 16.23], [3.596, 7.518, 19.014], [7.411, 6.085, 15.161], [5.053, 6.924, 13.82]]}, "structure_after_r2SCAN": {"cell_angstrom": [10.5, 10.5, 30.0], "elements": "O Si Si O O O Si O O O O Si O Si Si O Si Si O O O Si Si O O O O O O O O O Si O O O Si Si O O O Si O O O O Si O Si O Si O O O O Si O O Si Si O O Si Si O O Si O Si O O O Hf O O Hf O O Hf O O O Hf Hf Hf O O Hf O O Hf O O Hf O O O Hf O O O O O O Hf Hf O O O O O O O O O O O Hf Hf O O O O O O Hf Hf O O Hf O O Hf Hf Hf O O O O Hf O Hf Hf Hf Ta O O O O Ta Ta O O O O O O O In In Ta O O Ta O O O Ta O O", "tags": "11011110011110101111101110110111100101000000001100000110011111001001000012212211222112212211122211111112211121121222122111212212221122222111122111111111111111111111111111", "positions_angstrom": [[1.308, 2.28, 9.627], [1.904, 8.208, 9.517], [0.545, 3.571, 9.001], [8.715, 1.327, 14.557], [10.379, 4.414, 10.178], [8.031, 2.83, 12.341], [2.099, 3.2, 12.76], [4.433, 6.752, 5.414], [5.133, 9.379, 5.91], [7.354, 10.037, 10.01], [4.851, 5.501, 9.655], [9.672, 5.654, 10.917], [4.557, 3.886, 15.037], [8.955, 9.348, 7.05], [4.579, 1.327, 12.105], [5.259, 4.156, 5.47], [0.637, 7.88, 12.043], [5.596, 2.606, 14.776], [10.288, 8.353, 13.316], [5.324, 1.271, 10.642], [8.466, 5.288, 11.917], [8.358, 6.497, 8.304], [2.742, 9.662, 11.662], [5.455, 1.781, 13.376], [2.522, 4.736, 12.5], [4.256, 7.725, 7.851], [9.019, 6.605, 9.773], [0.327, 6.315, 11.828], [6.817, 6.023, 8.228], [3.323, 2.335, 12.101], [3.667, 1.007, 17.92], [5.654, 1.854, 19.47], [6.254, 0.664, 9.443], [9.848, 2.943, 8.026], [9.446, 10.3, 8.264], [2.192, 8.341, 12.506], [4.066, 5.213, 5.848], [0.695, 1.499, 10.934], [5.896, 3.523, 7.88], [5.955, 1.586, 5.955], [10.474, 4.151, 5.737], [6.244, 3.152, 6.334], [1.408, 8.662, 8.087], [2.59, 8.597, 5.847], [10.284, 9.016, 6.125], [8.441, 7.936, 7.624], [7.32, 4.162, 11.68], [9.698, 0.978, 10.589], [6.064, 0.06, 6.568], [7.864, 3.404, 6.148], [1.165, 8.214, 6.554], [2.559, 4.74, 5.4], [1.379, 4.453, 7.903], [7.53, 1.625, 8.982], [1.567, 0.262, 11.49], [1.242, 4.994, 6.352], [0.971, 6.608, 6.383], [2.505, 6.688, 9.45], [8.416, 2.82, 13.912], [8.63, 0.492, 9.48], [4.021, 10.314, 12.374], [7.091, 4.102, 10.074], [9.262, 3.897, 6.812], [3.867, 6.323, 8.641], [3.081, 9.134, 10.164], [5.434, 0.229, 8.068], [4.122, 8.143, 6.253], [0.608, 8.406, 10.499], [6.134, 4.733, 8.941], [9.126, 5.378, 7.454], [7.634, 10.082, 6.411], [3.843, 5.244, 7.447], [7.569, 2.463, 19.312], [5.535, 7.93, 22.781], [5.534, 10.653, 22.587], [0.32, 2.178, 19.027], [9.034, 7.929, 22.779], [7.286, 5.443, 24.542], [7.303, 7.978, 19.098], [4.654, 6.514, 16.359], [9.037, 10.652, 22.588], [0.284, 3.002, 24.592], [9.034, 4.15, 24.169], [8.919, 5.319, 20.41], [3.786, 2.539, 19.254], [3.783, 5.444, 24.542], [9.032, 2.678, 22.779], [0.405, 9.126, 17.727], [3.784, 8.252, 24.594], [7.284, 3.002, 24.598], [9.098, 10.202, 20.556], [0.345, 1.313, 20.916], [9.062, 1.045, 18.973], [9.036, 9.399, 24.171], [0.285, 8.251, 24.594], [0.285, 10.694, 24.545], [0.31, 5.966, 20.74], [2.185, 5.208, 20.418], [1.486, 5.712, 15.194], [3.943, 8.824, 17.556], [7.327, 6.634, 20.922], [7.166, 9.294, 20.665], [0.256, 9.238, 21.13], [0.283, 5.444, 24.542], [2.035, 4.149, 24.169], [3.728, 4.792, 16.787], [3.649, 6.634, 20.929], [3.979, 4.095, 20.694], [7.284, 10.692, 24.545], [3.946, 9.238, 20.307], [1.145, 0.303, 18.724], [9.036, 5.403, 22.585], [6.159, 10.002, 18.422], [2.035, 10.652, 22.588], [5.535, 5.404, 22.586], [5.535, 2.678, 22.782], [7.063, 4.176, 20.286], [5.535, 4.15, 24.169], [7.284, 6.814, 23.069], [2.069, 3.74, 16.948], [7.452, 1.263, 20.986], [1.836, 3.359, 19.607], [2.035, 2.678, 22.78], [9.418, 3.572, 19.554], [3.784, 3.002, 24.595], [3.784, 1.563, 23.07], [5.489, 5.393, 20.469], [7.285, 8.251, 24.596], [2.034, 5.403, 22.586], [2.035, 9.399, 24.17], [2.835, 5.974, 18.561], [5.44, 6.95, 19.132], [0.284, 6.814, 23.068], [5.535, 9.4, 24.171], [0.283, 1.563, 23.069], [2.034, 7.93, 22.778], [3.784, 10.693, 24.546], [5.398, 1.476, 15.933], [10.473, 2.288, 16.868], [1.88, 10.102, 20.541], [5.534, 9.293, 15.535], [7.284, 1.564, 23.071], [3.784, 6.814, 23.068], [5.567, 10.596, 20.474], [8.617, 6.342, 16.675], [9.707, 4.835, 16.638], [0.726, 2.623, 12.1], [8.392, 6.17, 18.635], [4.774, 4.007, 18.183], [4.959, 10.434, 17.029], [8.93, 1.32, 16.432], [9.174, 8.763, 19.046], [7.085, 3.263, 14.769], [10.004, 7.523, 16.518], [1.836, 3.018, 14.357], [7.136, 7.726, 17.089], [9.709, 3.673, 14.355], [7.554, 2.238, 17.32], [4.335, 5.267, 13.129], [0.936, 7.718, 14.876], [0.726, 4.025, 15.579], [1.762, 8.364, 19.195], [3.635, 1.214, 20.879], [5.904, 7.437, 15.37], [5.93, 4.405, 12.369], [9.4, 10.102, 16.717], [1.617, 9.02, 16.23], [3.596, 7.768, 19.018], [7.531, 6.332, 15.108], [5.106, 7.034, 13.747]]}, "run_times": ["melt and quench of 2 cells with the learned potential PET-MAD, 64 runs (170 atoms): 2,376 to 5,275 s each on 4 vCPUs (AMD EPYC, Intel Xeon).", "r²SCAN relaxation, 128 runs (170 atoms): 103 to 959 s each on 16 vCPUs (AMD EPYC, Intel Xeon).", "HSE06 single point, 4 runs (170 atoms): 453 to 756 s each on 16 vCPUs (AMD EPYC, Intel Xeon)."]}